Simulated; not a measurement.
{"formula": "Pt4AuZn10", "space_group": "R-3m", "property": "Mössbauer parameters", "of": {"nucleus": "197Au"}, "method": {"name": "r²SCAN", "program": "dft", "known_error": "Those of linear gold(I) were 11 to 38% too small, and those of square-planar gold(III) up to 1.9 mm/s off, most of all where the measured one is near zero."}, "notes": ["Spin–orbit coupling is left out, which can move the gradients at and beside Pt and Au. In our tests it moved some heavy elements' by next to nothing, and Bi's in Bi₂Se₃ by over half.", "The line was fitted to shifts from −1.47 to +2.45 mm/s, so one outside that range may be further off."], "structure": {"cell": {"a": 4.216, "c": 50.668}, "sites": [["Pt", "6c", 0, 0, 0.1998], ["Pt", "6c", 0, 0, 0.401], ["Au", "3a", 0, 0, 0], ["Zn", "6c", 0, 0, 0.0527], ["Zn", "6c", 0, 0, 0.1495], ["Zn", "6c", 0, 0, 0.25], ["Zn", "6c", 0, 0, 0.3514], ["Zn", "6c", 0, 0, 0.4515]], "relaxed_in": "r²SCAN", "starting_structure": "a calculated one from the Alexandria database"}, "values": {"sites": {"Au": {"isomer_shift_mm_per_s": null, "quadrupole_splitting_mm_per_s": 0.76, "Vzz_1e21_V_per_m2": 7.14, "asymmetry": 0, "Vzz_axis": "along c (towards a neighbouring Zn)"}}}, "ground_state": {"method": "r²SCAN", "program": "dft", "energy_above_hull_meV_per_atom": 97, "magnetic_order": "none"}, "notes_on_the_results": {"notes": ["The parameters are for atoms at rest. Velocities are for the γ ray of 77.3 keV. The splitting has the sign of eQVzz, for the ground level's tabulated quadrupole moment Q of +547 mb (Stone, IAEA, INDC(NDS)-0833, 2021).", "At Au the isomer shift comes out as +5.64 mm/s.", "At Au, a coarser mesh of k-points changes the quadrupole splitting by 0.06 mm/s.", "By Löwdin's projections in the DFT code, Au's d orbitals hold 9.80 electrons, and dxy + dx²−y² − (dxz + dyz)/2 − dz² is 0.00, with z along the axis of Vzz. These counts move charge from anions to cations, so they compare only between sites with like neighbours, and to about 0.03 electron. A positive imbalance makes Vzz more positive, but uneven p orbitals, which aren't counted, often outweigh it.", "The isomer shift is against a source in Pt, from the density at the nucleus by a straight line that is fitted to the measured shifts of 12 sites. It misses those by nearly a fifth of their range, so the shift isn't given as a value."]}, "run_times": {"this_property": ["r²SCAN single point with electric field gradients (15 atoms, 675 k-points): 73 s on 4 vCPUs (Intel Xeon).", "r²SCAN single point with electric field gradients on a coarser k-mesh as a check (15 atoms, 361 k-points): 32 s on 4 vCPUs (Intel Xeon).", "r²SCAN single point (15 atoms, 361 k-points): 23 s on 16 vCPUs (Intel Xeon).", "Together these used 13 vCPU-minutes."]}}